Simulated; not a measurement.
{"material": "amorphous Hf₀.₆Zr₀.₄O₂ on Ge", "family": "amorphous insulators on silicon, germanium and other cubic channels", "design": {"channel": "Ge", "host": "Hf", "guest": "Zr", "share": 0.4, "nitrogen": 0}, "what": "one periodic stack of amorphous Hf₀.₆Zr₀.₄O₂ and Ge(001), with two interfaces", "formula": "Hf24Zr16Ge88O96", "method": "A stack is periodic, with two abrupt interfaces on Ge(001), and has no native oxide, interlayer, hydrogen or fixed charge. The insulator has just enough extra anions to take the electrons of the faces' cut bonds. The insulator was melted and quenched between the faces by the learned potential PET-MAD, with every mass set to 25 u, under restraints that keep the channel whole, its back bonds free of anions, the anions apart and the film unpolarised. Then r²SCAN relaxed it for up to about eight steps at one k-point, with the channel's inner planes held, and lined up the two sides by the potentials at their atoms. The insulator's edges are medians over 6 cells of the glass alone, which PET-MAD quenched and r²SCAN relaxed. They are from PBE0 with 1/ε∞ of exact exchange, in one snapshot of PET-MAD's zero-point and 300 K vibrations. The channel's edges are HSE06's at r²SCAN's lattice, with the valence edge raised as spin–orbit coupling raises r²SCAN's. The code is our DFT code, but for the channel's lattice and spin–orbit shift and the glass's ε∞, which are VASP's.", "check_against_measurements": {"summary": "This method failed its check, against internal photoemission from one group on 12 channels and photoemission from seven groups on silicon. Between channels, a change in the insulator's conduction edge over the channel's valence edge was 0.68 eV off (root mean square), where 0.5 was allowed and predicting no change gives 0.70. A change of insulator was 0.69 eV off for electrons, against 0.64, and 0.87 for holes, against 0.92. Without silica, both were about twice as far off as predicting no change. Against internal photoemission, the conduction edges of insulators other than silica lay 0.5 eV too low on silicon, on average, and 0.5 eV too high on germanium. Barriers for holes were 0.7 eV too high on average, and Al₂O₃'s and HfO₂'s on silicon 0.9 to 2.3 eV too high. Nine of the alloy channels weren't compared, SiGe among them. The channel's gap, which the barrier for electrons subtracts, is unchecked, as are the density, the permittivity and the bonds.", "properties": {}}, "caveats": ["The potential feels no long-range field, and it sets where the ions near the interface end up, and so the interface's dipole. Melting eight pairs again in r²SCAN moved their mean barriers by up to 0.7 eV, and the standard errors leave that out.", "A stack has a gap if r²SCAN gives it over 0.3 eV at its one k-point. The others are averaged in, and the mean is unsound if they are the majority.", "By our own rule, a cell is partly crystallised if its cations' strongest Bragg peak is over half a perfect crystal's. Glassy ones have 0.15 to 0.4 of it, and some lie between.", "The hybrid's gaps of these glasses can miss those of real films by about 2 eV either way. Silica's is 9.9 eV against a measured 8.9 (Afanas'ev and Stesmans, 2000)."], "against_photoemission": "This very pair wasn't compared. In the check's HfO₂ on Ge, the insulator's conduction edge over the channel's valence edge is 0.52 eV above one group's measured value, and the barrier for holes is within 0.1 eV of what follows from that group's gap of the insulator. This design may miss by another amount.", "this_stack": {"electron_barrier_ev": 2.283, "hole_barrier_ev": 2.896, "r2scan_gap_at_one_k_point_ev": 0.908}, "mean_of_all_stacks": {"electron_barrier_ev": 2.346, "hole_barrier_ev": 2.833, "percent_with_a_gap": 100.0}, "partly_crystallised": false, "strongest_bragg_peak_of_the_cations": 0.178, "mean_atom_of_the_channel_faces": {"bonds_to_insulator_anions": 2.062, "bonds_to_insulator_cations": 0.0, "bonds_along_the_face": 0.0, "share_with_under_four_bonds": 0.0}, "largest_force_left_ev_angstrom": 0.111, "quench_ps": 13.8, "structure_from_learned_potential": {"lattice_angstrom": [[11.361, 0.0, 0.0], [0.0, 11.361, 0.0], [0.0, 0.0, 32.274]], "sites_fractional": [["Ge", 0.028, 0.0156, 0.4403], ["Ge", 0.2301, 0.233, 0.4453], ["Ge", 0.9777, 0.498, 0.4298], ["Ge", 0.2509, 0.7787, 0.4469], ["Ge", 0.472, 0.9783, 0.4426], ["Ge", 0.7767, 0.2789, 0.4415], ["Ge", 0.529, 0.5142, 0.4415], ["Ge", 0.7384, 0.7245, 0.439], ["Ge", 0.1272, 0.373, 0.3977], ["Ge", 0.3718, 0.1274, 0.3989], ["Ge", 0.1327, 0.8816, 0.3939], ["Ge", 0.3699, 0.6277, 0.4044], ["Ge", 0.6284, 0.3747, 0.3953], ["Ge", 0.8805, 0.1262, 0.3997], ["Ge", 0.6229, 0.8736, 0.4004], ["Ge", 0.8674, 0.632, 0.3881], ["Ge", 0.0008, 0.2501, 0.353], ["Ge", 0.2549, 0.0056, 0.3512], ["Ge", 0.0048, 0.756, 0.3513], ["Ge", 0.2528, 0.5022, 0.3555], ["Ge", 0.4994, 0.2483, 0.3539], ["Ge", 0.7493, 0.0012, 0.3557], ["Ge", 0.4973, 0.7482, 0.3554], ["Ge", 0.7475, 0.4973, 0.3493], ["Ge", 0.125, 0.125, 0.308], ["Ge", 0.375, 0.375, 0.308], ["Ge", 0.125, 0.625, 0.308], ["Ge", 0.375, 0.875, 0.308], ["Ge", 0.625, 0.125, 0.308], ["Ge", 0.875, 0.375, 0.308], ["Ge", 0.625, 0.625, 0.308], ["Ge", 0.875, 0.875, 0.308], ["Ge", 0.0, 0.0, 0.264], ["Ge", 0.25, 0.25, 0.264], ["Ge", 0.0, 0.5, 0.264], ["Ge", 0.25, 0.75, 0.264], ["Ge", 0.5, 0.0, 0.264], ["Ge", 0.75, 0.25, 0.264], ["Ge", 0.5, 0.5, 0.264], ["Ge", 0.75, 0.75, 0.264], ["Ge", 0.125, 0.375, 0.22], ["Ge", 0.375, 0.125, 0.22], ["Ge", 0.125, 0.875, 0.22], ["Ge", 0.375, 0.625, 0.22], ["Ge", 0.625, 0.375, 0.22], ["Ge", 0.875, 0.125, 0.22], ["Ge", 0.625, 0.875, 0.22], ["Ge", 0.875, 0.625, 0.22], ["Ge", 0.0, 0.25, 0.176], ["Ge", 0.25, 0.0, 0.176], ["Ge", 0.0, 0.75, 0.176], ["Ge", 0.25, 0.5, 0.176], ["Ge", 0.5, 0.25, 0.176], ["Ge", 0.75, 0.0, 0.176], ["Ge", 0.5, 0.75, 0.176], ["Ge", 0.75, 0.5, 0.176], ["Ge", 0.125, 0.125, 0.132], ["Ge", 0.375, 0.375, 0.132], ["Ge", 0.125, 0.625, 0.132], ["Ge", 0.375, 0.875, 0.132], ["Ge", 0.625, 0.125, 0.132], ["Ge", 0.875, 0.375, 0.132], ["Ge", 0.625, 0.625, 0.132], ["Ge", 0.875, 0.875, 0.132], ["Ge", 0.0096, 0.9973, 0.0868], ["Ge", 0.2546, 0.2453, 0.0851], ["Ge", 0.0055, 0.497, 0.0863], ["Ge", 0.2559, 0.7464, 0.0871], ["Ge", 0.4982, 0.0063, 0.0876], ["Ge", 0.7528, 0.2478, 0.087], ["Ge", 0.5105, 0.4968, 0.0875], ["Ge", 0.748, 0.7467, 0.0862], ["Ge", 0.139, 0.383, 0.0396], ["Ge", 0.3628, 0.1036, 0.0389], ["Ge", 0.138, 0.8723, 0.0414], ["Ge", 0.3921, 0.6292, 0.0447], ["Ge", 0.6322, 0.3712, 0.0413], ["Ge", 0.8881, 0.1278, 0.0445], ["Ge", 0.6281, 0.8853, 0.0437], ["Ge", 0.873, 0.6147, 0.0431], ["Ge", 0.9976, 0.2649, 0.9986], ["Ge", 0.2474, 0.9456, 0.9774], ["Ge", 0.9897, 0.7547, 0.0035], ["Ge", 0.2982, 0.4893, 0.9972], ["Ge", 0.4814, 0.2569, 0.0035], ["Ge", 0.7862, 0.9799, 0.0027], ["Ge", 0.4884, 0.7783, 0.9983], ["Ge", 0.7807, 0.4708, 0.9941], ["O", 0.8051, 0.7957, 0.8992], ["O", 0.125, 0.9281, 0.9399], ["O", 0.4376, 0.4637, 0.6779], ["O", 0.3271, 0.2755, 0.8074], ["O", 0.6213, 0.496, 0.5746], ["O", 0.4402, 0.0312, 0.7999], ["O", 0.2878, 0.0744, 0.9504], ["Hf", 0.333, 0.2637, 0.55], ["O", 0.3349, 0.94, 0.6525], ["O", 0.9575, 0.3035, 0.831], ["O", 0.6091, 0.2026, 0.7942], ["Zr", 0.1117, 0.1592, 0.7304], ["Hf", 0.4068, 0.9595, 0.5369], ["O", 0.4824, 0.3714, 0.7463], ["O", 0.1572, 0.7617, 0.4889], ["O", 0.8003, 0.6087, 0.6227], ["Hf", 0.267, 0.9783, 0.7987], ["O", 0.6312, 0.6236, 0.4579], ["O", 0.3586, 0.8295, 0.9647], ["Zr", 0.6696, 0.1491, 0.9201], ["O", 0.9639, 0.6361, 0.5558], ["Hf", 0.942, 0.7168, 0.6103], ["Hf", 0.6177, 0.1188, 0.5928], ["O", 0.0583, 0.5975, 0.6413], ["O", 0.7816, 0.6074, 0.8515], ["O", 0.3258, 0.6095, 0.6158], ["Zr", 0.9846, 0.7703, 0.5072], ["O", 0.8268, 0.7452, 0.482], ["Hf", 0.9619, 0.0786, 0.8196], ["Zr", 0.371, 0.0932, 0.679], ["O", 0.3468, 0.8222, 0.5693], ["O", 0.8232, 0.4193, 0.5473], ["O", 0.9667, 0.376, 0.615], ["O", 0.2869, 0.2887, 0.492], ["O", 0.1439, 0.332, 0.7545], ["O", 0.9392, 0.1789, 0.7613], ["Hf", 0.9025, 0.8807, 0.7353], ["Zr", 0.9217, 0.4906, 0.831], ["Hf", 0.991, 0.4309, 0.6756], ["Zr", 0.1655, 0.085, 0.9039], ["Hf", 0.3111, 0.4147, 0.7209], ["O", 0.7337, 0.5387, 0.9482], ["O", 0.8078, 0.4396, 0.7755], ["O", 0.553, 0.7242, 0.9524], ["O", 0.0146, 0.0078, 0.7118], ["Hf", 0.2115, 0.48, 0.6079], ["O", 0.1879, 0.4435, 0.6732], ["Hf", 0.1603, 0.3222, 0.8169], ["Zr", 0.4886, 0.5131, 0.6186], ["O", 0.796, 0.2489, 0.8986], ["Hf", 0.9711, 0.8517, 0.9173], ["O", 0.0217, 0.2591, 0.6837], ["O", 0.9522, 0.8532, 0.5617], ["O", 0.2383, 0.7549, 0.6681], ["O", 0.5123, 0.0306, 0.4908], ["O", 0.5242, 0.4306, 0.4879], ["Hf", 0.8259, 0.599, 0.7374], ["Zr", 0.6872, 0.6543, 0.9061], ["Hf", 0.3759, 0.7809, 0.6261], ["O", 0.3111, 0.5637, 0.9495], ["O", 0.0207, 0.7776, 0.8644], ["O", 0.699, 0.8762, 0.8269], ["O", 0.7882, 0.8271, 0.6182], ["O", 0.5841, 0.0666, 0.8767], ["O", 0.7729, 0.0617, 0.5549], ["Zr", 0.6145, 0.4136, 0.7039], ["O", 0.1769, 0.1035, 0.6611], ["Hf", 0.1446, 0.6421, 0.7024], ["O", 0.0165, 0.5701, 0.4767], ["O", 0.3129, 0.0933, 0.5548], ["O", 0.0199, 0.7135, 0.9522], ["Zr", 0.6278, 0.37, 0.532], ["O", 0.8899, 0.3657, 0.9752], ["Hf", 0.4484, 0.2057, 0.7706], ["O", 0.1259, 0.4933, 0.8282], ["O", 0.1325, 0.1118, 0.7951], ["Zr", 0.8691, 0.9746, 0.5974], ["Zr", 0.7845, 0.2514, 0.773], ["Hf", 0.8608, 0.2233, 0.5452], ["O", 0.8035, 0.7454, 0.7688], ["O", 0.2054, 0.2901, 0.5974], ["O", 0.9426, 0.9171, 0.7965], ["O", 0.7463, 0.0287, 0.9537], ["O", 0.5609, 0.2229, 0.9585], ["O", 0.0043, 0.2911, 0.5222], ["Zr", 0.9936, 0.468, 0.528], ["Zr", 0.1463, 0.9151, 0.6789], ["O", 0.2561, 0.5698, 0.7415], ["O", 0.5162, 0.1365, 0.6447], ["O", 0.7255, 0.2693, 0.585], ["O", 0.3624, 0.8785, 0.4686], ["O", 0.6134, 0.8864, 0.6782], ["O", 0.2459, 0.008, 0.8588], ["Hf", 0.1443, 0.6863, 0.8311], ["O", 0.7699, 0.997, 0.7324], ["O", 0.9912, 0.0291, 0.8804], ["O", 0.267, 0.6961, 0.8739], ["O", 0.1494, 0.4899, 0.5531], ["O", 0.0693, 0.7915, 0.7211], ["O", 0.5268, 0.6294, 0.8837], ["O", 0.1341, 0.1172, 0.4605], ["O", 0.5153, 0.2422, 0.5537], ["O", 0.6961, 0.251, 0.7182], ["O", 0.6212, 0.4004, 0.6429], ["Hf", 0.6554, 0.053, 0.6918], ["O", 0.3838, 0.3655, 0.9843], ["O", 0.6656, 0.5891, 0.7087], ["O", 0.9935, 0.5525, 0.7217], ["O", 0.7393, 0.2514, 0.4953], ["O", 0.8727, 0.3998, 0.4534], ["O", 0.8944, 0.8759, 0.9832], ["O", 0.7898, 0.1123, 0.8188], ["O", 0.9685, 0.1285, 0.5895], ["Hf", 0.3884, 0.6815, 0.9158], ["O", 0.5372, 0.9755, 0.5748], ["Zr", 0.8438, 0.7729, 0.8312], ["Hf", 0.6911, 0.741, 0.6606], ["Hf", 0.0766, 0.2115, 0.6263], ["O", 0.9506, 0.4672, 0.8909], ["O", 0.2166, 0.8126, 0.798], ["O", 0.3126, 0.2307, 0.716], ["Hf", 0.7766, 0.4375, 0.6126], ["O", 0.042, 0.2061, 0.9501], ["O", 0.0201, 0.8783, 0.6363], ["O", 0.5336, 0.6893, 0.6319], ["O", 0.8186, 0.4352, 0.6799], ["O", 0.4987, 0.0857, 0.7229], ["O", 0.972, 0.6423, 0.8043], ["O", 0.7433, 0.0666, 0.6368], ["O", 0.1325, 0.2446, 0.8755], ["Hf", 0.6219, 0.0287, 0.8209], ["O", 0.846, 0.7421, 0.6941], ["Zr", 0.9608, 0.3002, 0.9003], ["O", 0.3764, 0.4152, 0.5847], ["O", 0.9762, 0.9377, 0.4822], ["O", 0.2458, 0.0126, 0.732]]}, "structure_after_r2scan": {"lattice_angstrom": [[11.361, 0.0, 0.0], [0.0, 11.361, 0.0], [0.0, 0.0, 32.274]], "sites_fractional": [["Ge", 0.0209, 0.013, 0.4403], ["Ge", 0.2218, 0.2296, 0.4439], ["Ge", 0.9715, 0.4993, 0.4296], ["Ge", 0.2423, 0.776, 0.4454], ["Ge", 0.4649, 0.9777, 0.443], ["Ge", 0.7719, 0.2819, 0.4417], ["Ge", 0.523, 0.5158, 0.4393], ["Ge", 0.7296, 0.7247, 0.4371], ["Ge", 0.1214, 0.3738, 0.3979], ["Ge", 0.3674, 0.1262, 0.399], ["Ge", 0.1261, 0.8816, 0.3935], ["Ge", 0.3637, 0.6268, 0.4039], ["Ge", 0.6253, 0.3757, 0.3951], ["Ge", 0.8752, 0.127, 0.4007], ["Ge", 0.616, 0.8753, 0.4003], ["Ge", 0.862, 0.632, 0.3877], ["Ge", 0.9976, 0.2483, 0.353], ["Ge", 0.2522, 0.0037, 0.3508], ["Ge", 0.0023, 0.7537, 0.3505], ["Ge", 0.2499, 0.5001, 0.3546], ["Ge", 0.4978, 0.2465, 0.3533], ["Ge", 0.7469, 0.0007, 0.3553], ["Ge", 0.4943, 0.7469, 0.355], ["Ge", 0.7457, 0.4951, 0.3485], ["Ge", 0.125, 0.125, 0.308], ["Ge", 0.375, 0.375, 0.308], ["Ge", 0.125, 0.625, 0.308], ["Ge", 0.375, 0.875, 0.308], ["Ge", 0.625, 0.125, 0.308], ["Ge", 0.875, 0.375, 0.308], ["Ge", 0.625, 0.625, 0.308], ["Ge", 0.875, 0.875, 0.308], ["Ge", 0.0, 0.0, 0.264], ["Ge", 0.25, 0.25, 0.264], ["Ge", 0.0, 0.5, 0.264], ["Ge", 0.25, 0.75, 0.264], ["Ge", 0.5, 0.0, 0.264], ["Ge", 0.75, 0.25, 0.264], ["Ge", 0.5, 0.5, 0.264], ["Ge", 0.75, 0.75, 0.264], ["Ge", 0.125, 0.375, 0.22], ["Ge", 0.375, 0.125, 0.22], ["Ge", 0.125, 0.875, 0.22], ["Ge", 0.375, 0.625, 0.22], ["Ge", 0.625, 0.375, 0.22], ["Ge", 0.875, 0.125, 0.22], ["Ge", 0.625, 0.875, 0.22], ["Ge", 0.875, 0.625, 0.22], ["Ge", 0.0, 0.25, 0.176], ["Ge", 0.25, 0.0, 0.176], ["Ge", 0.0, 0.75, 0.176], ["Ge", 0.25, 0.5, 0.176], ["Ge", 0.5, 0.25, 0.176], ["Ge", 0.75, 0.0, 0.176], ["Ge", 0.5, 0.75, 0.176], ["Ge", 0.75, 0.5, 0.176], ["Ge", 0.125, 0.125, 0.132], ["Ge", 0.375, 0.375, 0.132], ["Ge", 0.125, 0.625, 0.132], ["Ge", 0.375, 0.875, 0.132], ["Ge", 0.625, 0.125, 0.132], ["Ge", 0.875, 0.375, 0.132], ["Ge", 0.625, 0.625, 0.132], ["Ge", 0.875, 0.875, 0.132], ["Ge", 0.0064, 0.9977, 0.0871], ["Ge", 0.2525, 0.2447, 0.0854], ["Ge", 0.0028, 0.498, 0.0868], ["Ge", 0.2526, 0.7476, 0.0877], ["Ge", 0.4944, 0.0083, 0.0879], ["Ge", 0.7507, 0.2487, 0.0881], ["Ge", 0.5088, 0.498, 0.0881], ["Ge", 0.745, 0.7473, 0.0865], ["Ge", 0.1312, 0.3784, 0.0401], ["Ge", 0.3535, 0.0991, 0.039], ["Ge", 0.1292, 0.8687, 0.0415], ["Ge", 0.3844, 0.6258, 0.0455], ["Ge", 0.626, 0.3679, 0.0424], ["Ge", 0.8802, 0.1253, 0.045], ["Ge", 0.6185, 0.8832, 0.0439], ["Ge", 0.8659, 0.6115, 0.0434], ["Ge", 0.9862, 0.2634, 0.9995], ["Ge", 0.2324, 0.9454, 0.9786], ["Ge", 0.9796, 0.7517, 0.0043], ["Ge", 0.2918, 0.4823, 0.9996], ["Ge", 0.4747, 0.2522, 0.0064], ["Ge", 0.7748, 0.9792, 0.0036], ["Ge", 0.4764, 0.7753, 0.9992], ["Ge", 0.7706, 0.4684, 0.9956], ["O", 0.7852, 0.7906, 0.9004], ["O", 0.1038, 0.9308, 0.9428], ["O", 0.4049, 0.4504, 0.676], ["O", 0.3007, 0.2624, 0.8076], ["O", 0.5912, 0.4836, 0.5738], ["O", 0.4147, 0.0221, 0.8], ["O", 0.2739, 0.07, 0.9495], ["Hf", 0.3066, 0.2515, 0.5496], ["O", 0.3021, 0.9274, 0.6527], ["O", 0.9396, 0.2963, 0.8326], ["O", 0.5801, 0.1953, 0.7942], ["Zr", 0.0829, 0.1498, 0.7308], ["Hf", 0.3845, 0.9482, 0.5352], ["O", 0.4479, 0.3627, 0.7454], ["O", 0.1486, 0.7581, 0.4874], ["O", 0.7683, 0.5982, 0.6219], ["Hf", 0.2412, 0.9705, 0.7988], ["O", 0.6258, 0.6222, 0.4569], ["O", 0.3436, 0.8267, 0.9671], ["Zr", 0.6552, 0.1404, 0.9207], ["O", 0.9349, 0.627, 0.554], ["Hf", 0.9104, 0.7054, 0.6086], ["Hf", 0.5876, 0.1097, 0.5923], ["O", 0.0201, 0.5859, 0.6415], ["O", 0.7587, 0.6011, 0.8528], ["O", 0.2947, 0.5992, 0.6135], ["Zr", 0.9739, 0.7651, 0.5062], ["O", 0.8179, 0.7485, 0.4801], ["Hf", 0.9346, 0.0741, 0.8201], ["Zr", 0.3393, 0.0807, 0.6791], ["O", 0.3186, 0.8141, 0.5682], ["O", 0.7944, 0.4113, 0.5472], ["O", 0.9314, 0.3599, 0.616], ["O", 0.2729, 0.2855, 0.4916], ["O", 0.1182, 0.325, 0.7551], ["O", 0.9103, 0.1739, 0.7622], ["Hf", 0.8728, 0.8705, 0.7363], ["Zr", 0.8986, 0.4854, 0.8317], ["Hf", 0.9582, 0.421, 0.6755], ["Zr", 0.148, 0.082, 0.9044], ["Hf", 0.277, 0.4045, 0.7197], ["O", 0.7176, 0.5353, 0.9503], ["O", 0.7807, 0.4322, 0.7768], ["O", 0.539, 0.7265, 0.9524], ["O", 0.9853, 0.9982, 0.7134], ["Hf", 0.1825, 0.4663, 0.6066], ["O", 0.1546, 0.4334, 0.6718], ["Hf", 0.1362, 0.316, 0.8176], ["Zr", 0.4576, 0.5034, 0.6172], ["O", 0.7784, 0.2442, 0.8998], ["Hf", 0.95, 0.8537, 0.9193], ["O", 0.9946, 0.2505, 0.6846], ["O", 0.9293, 0.844, 0.5613], ["O", 0.2009, 0.7431, 0.6656], ["O", 0.4964, 0.0286, 0.4922], ["O", 0.5122, 0.4301, 0.4851], ["Hf", 0.7913, 0.5878, 0.7356], ["Zr", 0.6677, 0.648, 0.9075], ["Hf", 0.3424, 0.7698, 0.6248], ["O", 0.2956, 0.5587, 0.952], ["O", 0.0005, 0.7801, 0.8666], ["O", 0.6768, 0.8705, 0.8272], ["O", 0.7567, 0.8156, 0.6164], ["O", 0.5642, 0.0588, 0.878], ["O", 0.7451, 0.0532, 0.5539], ["Zr", 0.5793, 0.405, 0.7029], ["O", 0.1445, 0.0909, 0.6609], ["Hf", 0.1101, 0.633, 0.7016], ["O", 0.0051, 0.5728, 0.4767], ["O", 0.2896, 0.0813, 0.5528], ["O", 0.0045, 0.7138, 0.9524], ["Zr", 0.6035, 0.3602, 0.5302], ["O", 0.8791, 0.3641, 0.9762], ["Hf", 0.4208, 0.1969, 0.7699], ["O", 0.1075, 0.4869, 0.8292], ["O", 0.1043, 0.1027, 0.7954], ["Zr", 0.8389, 0.9625, 0.5956], ["Zr", 0.754, 0.2451, 0.7727], ["Hf", 0.8356, 0.2139, 0.5462], ["O", 0.7843, 0.7291, 0.7708], ["O", 0.1765, 0.2766, 0.5973], ["O", 0.9131, 0.9121, 0.7973], ["O", 0.7432, 0.023, 0.9528], ["O", 0.5535, 0.2103, 0.9617], ["O", 0.9787, 0.2829, 0.5239], ["Zr", 0.9608, 0.4608, 0.5248], ["Zr", 0.1137, 0.9049, 0.6785], ["O", 0.2264, 0.5617, 0.7389], ["O", 0.4835, 0.1244, 0.6434], ["O", 0.6979, 0.259, 0.5848], ["O", 0.3545, 0.8744, 0.4673], ["O", 0.5818, 0.8767, 0.6778], ["O", 0.2227, 0.0014, 0.8588], ["Hf", 0.1228, 0.6813, 0.8348], ["O", 0.7398, 0.9869, 0.7319], ["O", 0.9696, 0.0297, 0.8811], ["O", 0.2462, 0.6922, 0.8776], ["O", 0.1131, 0.4782, 0.5534], ["O", 0.0378, 0.7819, 0.7214], ["O", 0.5061, 0.6195, 0.886], ["O", 0.1286, 0.1133, 0.46], ["O", 0.4891, 0.2347, 0.5527], ["O", 0.6641, 0.2442, 0.7183], ["O", 0.5898, 0.3899, 0.642], ["Hf", 0.6252, 0.042, 0.6911], ["O", 0.3815, 0.3628, 0.9856], ["O", 0.6291, 0.5798, 0.7082], ["O", 0.9608, 0.5426, 0.7221], ["O", 0.7229, 0.2463, 0.4938], ["O", 0.87, 0.4007, 0.4566], ["O", 0.8807, 0.8715, 0.9863], ["O", 0.7619, 0.1079, 0.8191], ["O", 0.9395, 0.1158, 0.5905], ["Hf", 0.3706, 0.6772, 0.9182], ["O", 0.5122, 0.9637, 0.5743], ["Zr", 0.823, 0.7677, 0.8329], ["Hf", 0.6587, 0.7323, 0.6592], ["Hf", 0.0464, 0.2015, 0.6266], ["O", 0.9289, 0.4625, 0.8913], ["O", 0.1928, 0.8047, 0.8], ["O", 0.2795, 0.2194, 0.7152], ["Hf", 0.7448, 0.4271, 0.6122], ["O", 0.0281, 0.2041, 0.951], ["O", 0.9854, 0.8662, 0.6372], ["O", 0.5008, 0.6797, 0.6315], ["O", 0.7856, 0.4297, 0.681], ["O", 0.4692, 0.0763, 0.7221], ["O", 0.9544, 0.6388, 0.8094], ["O", 0.712, 0.055, 0.6361], ["O", 0.1159, 0.242, 0.877], ["Hf", 0.5959, 0.0218, 0.8216], ["O", 0.809, 0.7343, 0.6947], ["Zr", 0.9433, 0.2957, 0.9014], ["O", 0.3455, 0.4044, 0.5837], ["O", 0.9717, 0.935, 0.4829], ["O", 0.2179, 0.0024, 0.7324]]}, "definitions": "The barrier for holes is the channel's valence edge less the insulator's, and that for electrons is the insulator's conduction edge less the channel's. By our own rule, the glass's valence edge passes over one filled level for every 20 anions, which in oxides usually puts it 0.2 to 0.7 eV under the highest, and with nitrogen can put it further. Its conduction edge passes over up to as many empty levels that are spread over fewer than ten atoms.", "run_times": ["r²SCAN and HSE06 on the channel's crystal in our DFT code (8 atoms): 44 s on 16 vCPUs (Intel Xeon).", "melt, quench and vibrations of the glass with PET-MAD, 6 runs (99 atoms): 1,323 to 3,395 s each on 4 vCPUs (AMD EPYC, Intel Xeon).", "r²SCAN relaxation of the glass in our DFT code, 6 runs (99 atoms): 97 to 280 s each on 16 vCPUs (AMD EPYC, Intel Xeon).", "levels of the glass in our DFT code, once with HSE06 and twice with dielectric-dependent PBE0, 6 runs (99 atoms): 339 to 911 s each on 16 vCPUs (AMD EPYC, Intel Xeon).", "melt and quench of the insulator on the channel with PET-MAD, 10 runs (224 atoms): 1,032 to 2,137 s each on 16 vCPUs (AMD EPYC).", "r²SCAN relaxation of the stack in our DFT code, 10 runs (224 atoms): 216 to 838 s each on 16 vCPUs (AMD EPYC, Intel Xeon)."]}